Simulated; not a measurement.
{"material": "amorphous Sm₀.₆Ga₀.₄O₁.₅ on 4H-SiC", "family": "amorphous insulators on GaN and silicon carbide", "design": {"channel": "4H-SiC", "host": "Sm", "guest": "Ga", "share": 0.4, "nitrogen": 0}, "what": "one periodic stack of amorphous Sm₀.₆Ga₀.₄O₁.₅ and 4H-SiC(0001), with two interfaces", "formula": "Ga16Sm24C120H24O72Si120", "method": "Quenched from the melt with the learned potential PET-MAD, and partly relaxed in r²SCAN (our DFT code) with the channel's inner planes held. The barriers use this stack's line-up, HSE06 edges for the channel, and dielectric-dependent PBE0 edges for the vibrating glass. The channel is two mirrored halves, whose backs are capped with hydrogen and face each other across a gap.", "check_against_measurements": {"summary": "Barriers for holes were compared with 18 photoemission values from three groups, mostly of simple oxides on GaN. A change of insulator within one group's values was 0.63 eV off, against 1.03 eV for predicting no change, but among the metal oxides alone it was hardly better than predicting no change. Barriers for electrons failed the same check (1.6 eV off, no better than no change), and oxynitrides, the interface's own dipole and the other properties are unchecked.", "properties": {"barrier for holes": {"bar": "missed, with an error in a change of 0.63 eV, where 0.5 was allowed and predicting no change gives 1.03", "least_change_taken_as_resolved": "0.65 eV"}}, "failed": {"barrier for electrons": "an error in a change of 1.63 eV, against a bar of 0.50 and 1.60 for predicting no change"}}, "known_limit": "Against 12 measured cases on GaN and SiC, ten of this method's conduction edges were within about 0.8 eV, as often high as low. MgO's was about 3 eV too low, and that of an oxide of Al and Ti 1.5 eV too high. So a change in the barrier for electrons between insulators was no better than predicting none. Where our DFT code holds a lanthanide's 4f shell in the core, it uses pslibrary's PAW files with an added f projector. That projector was set by agreement with VASP, so a repeat in VASP isn't wholly independent.", "caveats": ["The learned potential treated Sm as Y. DFT has Sm with its 4f shell in the core, so the edges leave out any 4f levels.", "By our own rule, a cell is partly crystallised if its cations' strongest Bragg peak is over half a perfect crystal's. Glassy ones have 0.15 to 0.4 of it, and some lie between.", "The hybrid's gaps of these glasses can miss those of real films by about 2 eV either way. Silica's is 9.9 eV against a measured 8.9 (Afanas'ev and Stesmans, 2000), and MgO's barriers on GaN are 2.3 eV for holes and 0.1 for electrons, against a measured 1.2 and 2.8 (Supardan and colleagues, 2019)."], "quench_ps": 13.8, "partly_crystallised": false, "strongest_bragg_peak_of_the_cations": 0.22, "barriers_ev": {"electrons": -0.912, "holes": 3.081}, "r2scan_gap_at_one_k_point_ev": 1.636, "largest_force_left_ev_angstrom": 0.048, "structure_from_learned_potential": {"lattice_angstrom": [[9.228, 5.328, 0.0], [-9.228, 5.328, 0.0], [0.0, 0.0, 45.613]], "sites_fractional": [["Si", 0.0052, 0.5037, 0.6014], ["Si", 0.1731, 0.8356, 0.6], ["Si", 0.0015, 0.9989, 0.602], ["Si", 0.1621, 0.3284, 0.5995], ["Si", 0.3341, 0.669, 0.5993], ["Si", 0.3322, 0.1664, 0.6019], ["Si", 0.4989, 0.5023, 0.6019], ["Si", 0.6678, 0.8373, 0.6004], ["Si", 0.5024, 0.004, 0.601], ["Si", 0.6645, 0.3353, 0.6013], ["Si", 0.8329, 0.6686, 0.6041], ["Si", 0.8359, 0.1714, 0.6017], ["C", 0.1681, 0.668, 0.5861], ["C", 0.3361, 0.0033, 0.5867], ["C", 0.1658, 0.164, 0.5869], ["C", 0.3318, 0.4994, 0.5874], ["C", 0.5006, 0.8361, 0.5865], ["C", 0.4989, 0.3354, 0.5876], ["C", 0.6676, 0.6676, 0.5881], ["C", 0.8369, 0.0044, 0.5877], ["C", 0.669, 0.1701, 0.5879], ["C", 0.8346, 0.5027, 0.5888], ["C", 0.0008, 0.8324, 0.5885], ["C", 0.9995, 0.3353, 0.5865], ["Si", 0.1666, 0.6667, 0.5453], ["Si", 0.3338, 0.0008, 0.5457], ["Si", 0.1663, 0.1656, 0.5457], ["Si", 0.3333, 0.4998, 0.5457], ["Si", 0.5, 0.8339, 0.5455], ["Si", 0.4997, 0.3338, 0.5461], ["Si", 0.6671, 0.6663, 0.5463], ["Si", 0.8344, 0.0013, 0.5461], ["Si", 0.6672, 0.1673, 0.546], ["Si", 0.8334, 0.5009, 0.5466], ["Si", 0.9996, 0.833, 0.5463], ["Si", 0.9994, 0.3335, 0.5455], ["C", 0.1667, 0.5, 0.5319], ["C", 0.3333, 0.8333, 0.5319], ["C", 0.1667, 1.0, 0.5319], ["C", 0.3333, 0.3333, 0.5319], ["C", 0.5, 0.6667, 0.5319], ["C", 0.5, 0.1667, 0.5319], ["C", 0.6667, 0.5, 0.5319], ["C", 0.8333, 0.8333, 0.5319], ["C", 0.6667, 1.0, 0.5319], ["C", 0.8333, 0.3333, 0.5319], ["C", 0.0, 0.6667, 0.5319], ["C", 0.0, 0.1667, 0.5319], ["Si", 0.1667, 0.5, 0.4904], ["Si", 0.3333, 0.8333, 0.4904], ["Si", 0.1667, 1.0, 0.4904], ["Si", 0.3333, 0.3333, 0.4904], ["Si", 0.5, 0.6667, 0.4904], ["Si", 0.5, 0.1667, 0.4904], ["Si", 0.6667, 0.5, 0.4904], ["Si", 0.8333, 0.8333, 0.4904], ["Si", 0.6667, 1.0, 0.4904], ["Si", 0.8333, 0.3333, 0.4904], ["Si", 0.0, 0.6667, 0.4904], ["Si", 0.0, 0.1667, 0.4904], ["C", 0.1667, 0.6667, 0.4766], ["C", 0.3333, 0.0, 0.4766], ["C", 0.1667, 0.1667, 0.4766], ["C", 0.3333, 0.5, 0.4766], ["C", 0.5, 0.8333, 0.4766], ["C", 0.5, 0.3333, 0.4766], ["C", 0.6667, 0.6667, 0.4766], ["C", 0.8333, 0.0, 0.4766], ["C", 0.6667, 0.1667, 0.4766], ["C", 0.8333, 0.5, 0.4766], ["C", 0.0, 0.8333, 0.4766], ["C", 0.0, 0.3333, 0.4766], ["Si", 0.1667, 0.6667, 0.4352], ["Si", 0.3333, 0.0, 0.4352], ["Si", 0.1667, 0.1667, 0.4352], ["Si", 0.3333, 0.5, 0.4352], ["Si", 0.5, 0.8333, 0.4352], ["Si", 0.5, 0.3333, 0.4352], ["Si", 0.6667, 0.6667, 0.4352], ["Si", 0.8333, 0.0, 0.4352], ["Si", 0.6667, 0.1667, 0.4352], ["Si", 0.8333, 0.5, 0.4352], ["Si", 0.0, 0.8333, 0.4352], ["Si", 0.0, 0.3333, 0.4352], ["C", 1.0, 0.5, 0.4215], ["C", 0.1667, 0.8333, 0.4215], ["C", 0.0, 0.0, 0.4215], ["C", 0.1667, 0.3333, 0.4215], ["C", 0.3333, 0.6667, 0.4215], ["C", 0.3333, 0.1667, 0.4215], ["C", 0.5, 0.5, 0.4215], ["C", 0.6667, 0.8333, 0.4215], ["C", 0.5, 1.0, 0.4215], ["C", 0.6667, 0.3333, 0.4215], ["C", 0.8333, 0.6667, 0.4215], ["C", 0.8333, 0.1667, 0.4215], ["Si", 1.0, 0.5, 0.38], ["Si", 0.1667, 0.8333, 0.38], ["Si", 0.0, 0.0, 0.38], ["Si", 0.1667, 0.3333, 0.38], ["Si", 0.3333, 0.6667, 0.38], ["Si", 0.3333, 0.1667, 0.38], ["Si", 0.5, 0.5, 0.38], ["Si", 0.6667, 0.8333, 0.38], ["Si", 0.5, 1.0, 0.38], ["Si", 0.6667, 0.3333, 0.38], ["Si", 0.8333, 0.6667, 0.38], ["Si", 0.8333, 0.1667, 0.38], ["C", 0.1667, 0.6667, 0.3662], ["C", 0.3333, 0.0, 0.3662], ["C", 0.1667, 0.1667, 0.3662], ["C", 0.3333, 0.5, 0.3662], ["C", 0.5, 0.8333, 0.3662], ["C", 0.5, 0.3333, 0.3662], ["C", 0.6667, 0.6667, 0.3662], ["C", 0.8333, 0.0, 0.3662], ["C", 0.6667, 0.1667, 0.3662], ["C", 0.8333, 0.5, 0.3662], ["C", 0.0, 0.8333, 0.3662], ["C", 0.0, 0.3333, 0.3662], ["H", 0.1667, 0.6667, 0.3427], ["H", 0.3333, 0.0, 0.3427], ["H", 0.1667, 0.1667, 0.3427], ["H", 0.3333, 0.5, 0.3427], ["H", 0.5, 0.8333, 0.3427], ["H", 0.5, 0.3333, 0.3427], ["H", 0.6667, 0.6667, 0.3427], ["H", 0.8333, 0.0, 0.3427], ["H", 0.6667, 0.1667, 0.3427], ["H", 0.8333, 0.5, 0.3427], ["H", 0.0, 0.8333, 0.3427], ["H", 0.0, 0.3333, 0.3427], ["Si", 0.9966, 0.497, 0.0003], ["Si", 0.1652, 0.8408, 0.0012], ["Si", 0.9946, 0.0022, 0.0004], ["Si", 0.1681, 0.3367, 0.9994], ["Si", 0.3289, 0.6695, 0.9998], ["Si", 0.3322, 0.1701, 0.9982], ["Si", 0.5017, 0.5043, 0.0015], ["Si", 0.6672, 0.8336, 0.0], ["Si", 0.498, 0.9963, 0.0001], ["Si", 0.6648, 0.3316, 0.0016], ["Si", 0.8351, 0.6679, 0.0003], ["Si", 0.8277, 0.1662, 0.9989], ["C", 0.1625, 0.6686, 0.0134], ["C", 0.3346, 0.0047, 0.0134], ["C", 0.1665, 0.1688, 0.0132], ["C", 0.3334, 0.5038, 0.0134], ["C", 0.4979, 0.8313, 0.014], ["C", 0.4979, 0.3341, 0.0137], ["C", 0.6689, 0.6681, 0.0143], ["C", 0.8298, 0.0024, 0.0139], ["C", 0.6633, 0.1651, 0.014], ["C", 0.832, 0.4995, 0.0141], ["C", 0.9971, 0.8355, 0.0143], ["C", 0.9983, 0.3316, 0.0132], ["Si", 0.166, 0.667, 0.0551], ["Si", 0.3338, 0.0014, 0.055], ["Si", 0.1669, 0.1671, 0.0548], ["Si", 0.3333, 0.5009, 0.0551], ["Si", 0.4996, 0.8328, 0.0552], ["Si", 0.4991, 0.3329, 0.0553], ["Si", 0.6673, 0.6671, 0.0554], ["Si", 0.8327, 0.0008, 0.0551], ["Si", 0.6663, 0.1661, 0.0553], ["Si", 0.8333, 0.5, 0.0554], ["Si", 0.9991, 0.8335, 0.0554], ["Si", 0.9996, 0.3324, 0.0549], ["C", 0.1667, 0.5, 0.0689], ["C", 0.3333, 0.8333, 0.0689], ["C", 0.1667, 1.0, 0.0689], ["C", 0.3333, 0.3333, 0.0689], ["C", 0.5, 0.6667, 0.0689], ["C", 0.5, 0.1667, 0.0689], ["C", 0.6667, 0.5, 0.0689], ["C", 0.8333, 0.8333, 0.0689], ["C", 0.6667, 1.0, 0.0689], ["C", 0.8333, 0.3333, 0.0689], ["C", 0.0, 0.6667, 0.0689], ["C", 0.0, 0.1667, 0.0689], ["Si", 0.1667, 0.5, 0.1104], ["Si", 0.3333, 0.8333, 0.1104], ["Si", 0.1667, 1.0, 0.1104], ["Si", 0.3333, 0.3333, 0.1104], ["Si", 0.5, 0.6667, 0.1104], ["Si", 0.5, 0.1667, 0.1104], ["Si", 0.6667, 0.5, 0.1104], ["Si", 0.8333, 0.8333, 0.1104], ["Si", 0.6667, 1.0, 0.1104], ["Si", 0.8333, 0.3333, 0.1104], ["Si", 0.0, 0.6667, 0.1104], ["Si", 0.0, 0.1667, 0.1104], ["C", 0.1667, 0.6667, 0.1242], ["C", 0.3333, 0.0, 0.1242], ["C", 0.1667, 0.1667, 0.1242], ["C", 0.3333, 0.5, 0.1242], ["C", 0.5, 0.8333, 0.1242], ["C", 0.5, 0.3333, 0.1242], ["C", 0.6667, 0.6667, 0.1242], ["C", 0.8333, 0.0, 0.1242], ["C", 0.6667, 0.1667, 0.1242], ["C", 0.8333, 0.5, 0.1242], ["C", 0.0, 0.8333, 0.1242], ["C", 0.0, 0.3333, 0.1242], ["Si", 0.1667, 0.6667, 0.1656], ["Si", 0.3333, 0.0, 0.1656], ["Si", 0.1667, 0.1667, 0.1656], ["Si", 0.3333, 0.5, 0.1656], ["Si", 0.5, 0.8333, 0.1656], ["Si", 0.5, 0.3333, 0.1656], ["Si", 0.6667, 0.6667, 0.1656], ["Si", 0.8333, 0.0, 0.1656], ["Si", 0.6667, 0.1667, 0.1656], ["Si", 0.8333, 0.5, 0.1656], ["Si", 0.0, 0.8333, 0.1656], ["Si", 0.0, 0.3333, 0.1656], ["C", 1.0, 0.5, 0.1793], ["C", 0.1667, 0.8333, 0.1793], ["C", 0.0, 0.0, 0.1793], ["C", 0.1667, 0.3333, 0.1793], ["C", 0.3333, 0.6667, 0.1793], ["C", 0.3333, 0.1667, 0.1793], ["C", 0.5, 0.5, 0.1793], ["C", 0.6667, 0.8333, 0.1793], ["C", 0.5, 1.0, 0.1793], ["C", 0.6667, 0.3333, 0.1793], ["C", 0.8333, 0.6667, 0.1793], ["C", 0.8333, 0.1667, 0.1793], ["Si", 1.0, 0.5, 0.2208], ["Si", 0.1667, 0.8333, 0.2208], ["Si", 0.0, 0.0, 0.2208], ["Si", 0.1667, 0.3333, 0.2208], ["Si", 0.3333, 0.6667, 0.2208], ["Si", 0.3333, 0.1667, 0.2208], ["Si", 0.5, 0.5, 0.2208], ["Si", 0.6667, 0.8333, 0.2208], ["Si", 0.5, 1.0, 0.2208], ["Si", 0.6667, 0.3333, 0.2208], ["Si", 0.8333, 0.6667, 0.2208], ["Si", 0.8333, 0.1667, 0.2208], ["C", 0.1667, 0.6667, 0.2346], ["C", 0.3333, 0.0, 0.2346], ["C", 0.1667, 0.1667, 0.2346], ["C", 0.3333, 0.5, 0.2346], ["C", 0.5, 0.8333, 0.2346], ["C", 0.5, 0.3333, 0.2346], ["C", 0.6667, 0.6667, 0.2346], ["C", 0.8333, 0.0, 0.2346], ["C", 0.6667, 0.1667, 0.2346], ["C", 0.8333, 0.5, 0.2346], ["C", 0.0, 0.8333, 0.2346], ["C", 0.0, 0.3333, 0.2346], ["H", 0.1667, 0.6667, 0.2581], ["H", 0.3333, 0.0, 0.2581], ["H", 0.1667, 0.1667, 0.2581], ["H", 0.3333, 0.5, 0.2581], ["H", 0.5, 0.8333, 0.2581], ["H", 0.5, 0.3333, 0.2581], ["H", 0.6667, 0.6667, 0.2581], ["H", 0.8333, 0.0, 0.2581], ["H", 0.6667, 0.1667, 0.2581], ["H", 0.8333, 0.5, 0.2581], ["H", 0.0, 0.8333, 0.2581], ["H", 0.0, 0.3333, 0.2581], ["Sm", 0.9952, 0.3171, 0.9329], ["Sm", 0.0259, 0.4698, 0.7337], ["O", 0.6581, 0.3349, 0.6376], ["O", 0.0994, 0.9512, 0.71], ["Sm", 0.1347, 0.0104, 0.936], ["O", 0.4901, 0.5044, 0.6384], ["O", 0.251, 0.5391, 0.7731], ["O", 0.9056, 0.0377, 0.7426], ["Sm", 0.6187, 0.1491, 0.9324], ["Sm", 0.271, 0.4831, 0.6648], ["Sm", 0.7331, 0.7736, 0.7568], ["O", 0.0777, 0.1581, 0.8033], ["Sm", 0.6458, 0.0829, 0.7929], ["Ga", 0.5274, 0.469, 0.7953], ["Ga", 0.825, 0.2291, 0.8625], ["O", 0.593, 0.4186, 0.9143], ["O", 0.9761, 0.5936, 0.6962], ["O", 0.0704, 0.5166, 0.9042], ["Sm", 0.4806, 0.3153, 0.668], ["O", 0.4827, 0.7901, 0.6849], ["O", 0.4147, 0.1602, 0.714], ["O", 0.6675, 0.8265, 0.9649], ["O", 0.7587, 0.9394, 0.7939], ["O", 0.987, 0.0016, 0.9652], ["Ga", 0.9711, 0.1314, 0.658], ["O", 0.4334, 0.8621, 0.8032], ["O", 0.1091, 0.8309, 0.9059], ["O", 0.5594, 0.4695, 0.7557], ["O", 0.6427, 0.5053, 0.8283], ["O", 0.5002, 0.9848, 0.9644], ["O", 0.663, 0.3328, 0.9652], ["O", 0.6513, 0.0821, 0.7435], ["Sm", 0.0621, 0.5894, 0.8604], ["O", 0.874, 0.2872, 0.7088], ["O", 0.9055, 0.72, 0.8557], ["O", 0.2328, 0.5539, 0.7109], ["O", 0.8486, 0.1866, 0.6385], ["O", 0.5137, 0.506, 0.9651], ["O", 0.9954, 0.4896, 0.9643], ["Ga", 0.0689, 0.1034, 0.7163], ["O", 0.8292, 0.0005, 0.6874], ["Sm", 0.1287, 0.4023, 0.8103], ["Ga", 0.3629, 0.7573, 0.7169], ["Ga", 0.4259, 0.7089, 0.782], ["O", 0.4461, 0.4844, 0.6919], ["O", 0.3429, 0.361, 0.8687], ["O", 0.1279, 0.2133, 0.9138], ["Sm", 0.0374, 0.8021, 0.6681], ["O", 0.5039, 0.0067, 0.6368], ["O", 0.0167, 0.5073, 0.6372], ["Sm", 0.1303, 0.6786, 0.9378], ["Sm", 0.6404, 0.3958, 0.8686], ["O", 0.1065, 0.2385, 0.6882], ["O", 0.2812, 0.8342, 0.7459], ["Ga", 0.6767, 0.5007, 0.949], ["O", 0.0554, 0.5859, 0.8089], ["O", 0.9119, 0.2763, 0.7846], ["O", 0.8427, 0.4934, 0.7501], ["Ga", 0.0779, 0.8682, 0.8682], ["Sm", 0.3697, 0.4701, 0.7348], ["Ga", 0.3811, 0.8455, 0.6563], ["Sm", 0.2082, 0.8137, 0.794], ["O", 0.2286, 0.8651, 0.8457], ["O", 0.6902, 0.0749, 0.8415], ["O", 0.3982, 0.5805, 0.9095], ["O", 0.4985, 0.1708, 0.8621], ["O", 0.5518, 0.6561, 0.7974], ["O", 0.8361, 0.6773, 0.6408], ["Sm", 0.505, 0.7852, 0.935], ["O", 0.7777, 0.7187, 0.7125], ["O", 0.8002, 0.2274, 0.9024], ["O", 0.1629, 0.8583, 0.9656], ["O", 0.2061, 0.2365, 0.7442], ["O", 0.6683, 0.8443, 0.6353], ["O", 0.1448, 0.3112, 0.635], ["Sm", 0.6133, 0.2768, 0.7394], ["O", 0.8147, 0.1736, 0.9629], ["O", 0.5599, 0.7417, 0.859], ["O", 0.0019, 0.9947, 0.6387], ["Ga", 0.7849, 0.0892, 0.7166], ["O", 0.507, 0.9437, 0.9049], ["Sm", 0.6467, 0.728, 0.6722], ["O", 0.4972, 0.7316, 0.7437], ["Ga", 0.1386, 0.2342, 0.8739], ["O", 0.836, 0.4047, 0.8505], ["O", 0.6231, 0.273, 0.789], ["O", 0.128, 0.0593, 0.8642], ["Ga", 0.2262, 0.1764, 0.7795], ["O", 0.3325, 0.6721, 0.6357], ["Ga", 0.92, 0.1055, 0.7808], ["Sm", 0.8409, 0.3754, 0.6654], ["O", 0.3317, 0.168, 0.6373], ["O", 0.3276, 0.1772, 0.9614], ["Ga", 0.8127, 0.5708, 0.7151], ["O", 0.6796, 0.4001, 0.6971], ["O", 0.8402, 0.7126, 0.7896], ["O", 0.2641, 0.0385, 0.7924], ["O", 0.0185, 0.2826, 0.855], ["Ga", 0.396, 0.5663, 0.8688], ["Sm", 0.3238, 0.1467, 0.8369], ["Sm", 0.3561, 0.3793, 0.9299], ["O", 0.316, 0.6768, 0.9636], ["Ga", 0.2796, 0.971, 0.7178], ["O", 0.3453, 0.3304, 0.8053], ["Sm", 0.8227, 0.4944, 0.7991], ["Sm", 0.7428, 0.7608, 0.8293], ["O", 0.2533, 0.5716, 0.8469], ["Sm", 0.4798, 0.9126, 0.8584], ["O", 0.1801, 0.351, 0.9636], ["O", 0.1917, 0.8345, 0.6356], ["O", 0.2736, 0.843, 0.6893], ["O", 0.8359, 0.656, 0.9638]]}, "structure_after_r2scan": {"lattice_angstrom": [[9.228, 5.328, 0.0], [-9.228, 5.328, 0.0], [0.0, 0.0, 45.613]], "sites_fractional": [["Si", 0.0074, 0.5028, 0.6006], ["Si", 0.1738, 0.8351, 0.5994], ["Si", 0.0014, 0.9978, 0.601], ["Si", 0.1616, 0.3262, 0.5985], ["Si", 0.3357, 0.6715, 0.5987], ["Si", 0.3303, 0.1637, 0.6007], ["Si", 0.4988, 0.5011, 0.601], ["Si", 0.6674, 0.8371, 0.6002], ["Si", 0.5027, 0.0044, 0.6004], ["Si", 0.6647, 0.3342, 0.6005], ["Si", 0.8329, 0.6672, 0.603], ["Si", 0.8352, 0.1689, 0.6006], ["C", 0.1688, 0.6677, 0.5856], ["C", 0.3364, 0.0023, 0.586], ["C", 0.1653, 0.1629, 0.5859], ["C", 0.3313, 0.4994, 0.5875], ["C", 0.5017, 0.8369, 0.5861], ["C", 0.4986, 0.3341, 0.5872], ["C", 0.6674, 0.6674, 0.5877], ["C", 0.8364, 0.0025, 0.5872], ["C", 0.6692, 0.1696, 0.5872], ["C", 0.8355, 0.5016, 0.5885], ["C", 0.0012, 0.8316, 0.5881], ["C", 0.9995, 0.3338, 0.586], ["Si", 0.1668, 0.6666, 0.545], ["Si", 0.334, 0.0005, 0.5453], ["Si", 0.1661, 0.1653, 0.5452], ["Si", 0.3329, 0.4998, 0.5456], ["Si", 0.5001, 0.8342, 0.5453], ["Si", 0.4997, 0.3334, 0.5458], ["Si", 0.6671, 0.6664, 0.5461], ["Si", 0.8342, 0.0008, 0.5458], ["Si", 0.6672, 0.1671, 0.5457], ["Si", 0.8338, 0.5006, 0.5463], ["Si", 0.9998, 0.8328, 0.5461], ["Si", 0.9994, 0.3333, 0.5452], ["C", 0.1667, 0.5, 0.5319], ["C", 0.3333, 0.8333, 0.5319], ["C", 0.1667, 1.0, 0.5319], ["C", 0.3333, 0.3333, 0.5319], ["C", 0.5, 0.6667, 0.5319], ["C", 0.5, 0.1667, 0.5319], ["C", 0.6667, 0.5, 0.5319], ["C", 0.8333, 0.8333, 0.5319], ["C", 0.6667, 1.0, 0.5319], ["C", 0.8333, 0.3333, 0.5319], ["C", 0.0, 0.6667, 0.5319], ["C", 0.0, 0.1667, 0.5319], ["Si", 0.1667, 0.5, 0.4904], ["Si", 0.3333, 0.8333, 0.4904], ["Si", 0.1667, 1.0, 0.4904], ["Si", 0.3333, 0.3333, 0.4904], ["Si", 0.5, 0.6667, 0.4904], ["Si", 0.5, 0.1667, 0.4904], ["Si", 0.6667, 0.5, 0.4904], ["Si", 0.8333, 0.8333, 0.4904], ["Si", 0.6667, 1.0, 0.4904], ["Si", 0.8333, 0.3333, 0.4904], ["Si", 0.0, 0.6667, 0.4904], ["Si", 0.0, 0.1667, 0.4904], ["C", 0.1667, 0.6667, 0.4766], ["C", 0.3333, 0.0, 0.4766], ["C", 0.1667, 0.1667, 0.4766], ["C", 0.3333, 0.5, 0.4766], ["C", 0.5, 0.8333, 0.4766], ["C", 0.5, 0.3333, 0.4766], ["C", 0.6667, 0.6667, 0.4766], ["C", 0.8333, 0.0, 0.4766], ["C", 0.6667, 0.1667, 0.4766], ["C", 0.8333, 0.5, 0.4766], ["C", 0.0, 0.8333, 0.4766], ["C", 0.0, 0.3333, 0.4766], ["Si", 0.1667, 0.6667, 0.4352], ["Si", 0.3333, 0.0, 0.4352], ["Si", 0.1667, 0.1667, 0.4352], ["Si", 0.3333, 0.5, 0.4352], ["Si", 0.5, 0.8333, 0.4352], ["Si", 0.5, 0.3333, 0.4352], ["Si", 0.6667, 0.6667, 0.4352], ["Si", 0.8333, 0.0, 0.4352], ["Si", 0.6667, 0.1667, 0.4352], ["Si", 0.8333, 0.5, 0.4352], ["Si", 0.0, 0.8333, 0.4352], ["Si", 0.0, 0.3333, 0.4352], ["C", 1.0, 0.5, 0.4215], ["C", 0.1667, 0.8333, 0.4215], ["C", 0.0, 0.0, 0.4215], ["C", 0.1667, 0.3333, 0.4215], ["C", 0.3333, 0.6667, 0.4215], ["C", 0.3333, 0.1667, 0.4215], ["C", 0.5, 0.5, 0.4215], ["C", 0.6667, 0.8333, 0.4215], ["C", 0.5, 1.0, 0.4215], ["C", 0.6667, 0.3333, 0.4215], ["C", 0.8333, 0.6667, 0.4215], ["C", 0.8333, 0.1667, 0.4215], ["Si", 1.0, 0.5, 0.38], ["Si", 0.1667, 0.8333, 0.38], ["Si", 0.0, 0.0, 0.38], ["Si", 0.1667, 0.3333, 0.38], ["Si", 0.3333, 0.6667, 0.38], ["Si", 0.3333, 0.1667, 0.38], ["Si", 0.5, 0.5, 0.38], ["Si", 0.6667, 0.8333, 0.38], ["Si", 0.5, 1.0, 0.38], ["Si", 0.6667, 0.3333, 0.38], ["Si", 0.8333, 0.6667, 0.38], ["Si", 0.8333, 0.1667, 0.38], ["C", 0.1667, 0.6667, 0.3662], ["C", 0.3333, 0.0, 0.3662], ["C", 0.1667, 0.1667, 0.3662], ["C", 0.3333, 0.5, 0.3662], ["C", 0.5, 0.8333, 0.3662], ["C", 0.5, 0.3333, 0.3662], ["C", 0.6667, 0.6667, 0.3662], ["C", 0.8333, 0.0, 0.3662], ["C", 0.6667, 0.1667, 0.3662], ["C", 0.8333, 0.5, 0.3662], ["C", 0.0, 0.8333, 0.3662], ["C", 0.0, 0.3333, 0.3662], ["H", 0.1667, 0.6667, 0.3427], ["H", 0.3333, 0.0, 0.3427], ["H", 0.1667, 0.1667, 0.3427], ["H", 0.3333, 0.5, 0.3427], ["H", 0.5, 0.8333, 0.3427], ["H", 0.5, 0.3333, 0.3427], ["H", 0.6667, 0.6667, 0.3427], ["H", 0.8333, 0.0, 0.3427], ["H", 0.6667, 0.1667, 0.3427], ["H", 0.8333, 0.5, 0.3427], ["H", 0.0, 0.8333, 0.3427], ["H", 0.0, 0.3333, 0.3427], ["Si", 0.9999, 0.4973, 0.9999], ["Si", 0.1647, 0.8337, 0.0006], ["Si", 0.9952, 0.0004, 0.0005], ["Si", 0.1666, 0.3334, 0.0004], ["Si", 0.335, 0.6676, 0.0007], ["Si", 0.3324, 0.1651, 0.9984], ["Si", 0.5016, 0.5026, 0.002], ["Si", 0.6701, 0.8328, 0.0007], ["Si", 0.498, 0.9926, 0.0008], ["Si", 0.6661, 0.3308, 0.0021], ["Si", 0.8344, 0.6662, 1.0], ["Si", 0.8244, 0.1626, 0.9999], ["C", 0.1662, 0.6665, 0.0135], ["C", 0.333, 0.9997, 0.0131], ["C", 0.1672, 0.1661, 0.0132], ["C", 0.3333, 0.5, 0.014], ["C", 0.5012, 0.8304, 0.0147], ["C", 0.4979, 0.3319, 0.0136], ["C", 0.669, 0.6661, 0.0146], ["C", 0.8316, 0.0013, 0.0144], ["C", 0.6615, 0.1633, 0.0146], ["C", 0.8341, 0.4991, 0.0138], ["C", 0.9982, 0.8333, 0.0137], ["C", 0.9972, 0.3297, 0.0133], ["Si", 0.1665, 0.6666, 0.0551], ["Si", 0.3333, 0.0004, 0.0549], ["Si", 0.167, 0.1665, 0.0549], ["Si", 0.3334, 0.5002, 0.0554], ["Si", 0.5003, 0.8327, 0.0555], ["Si", 0.4989, 0.3324, 0.0553], ["Si", 0.6674, 0.6668, 0.0555], ["Si", 0.833, 0.0006, 0.0553], ["Si", 0.6657, 0.1657, 0.0556], ["Si", 0.8338, 0.5001, 0.0553], ["Si", 0.9992, 0.833, 0.0551], ["Si", 0.9992, 0.3322, 0.0549], ["C", 0.1667, 0.5, 0.0689], ["C", 0.3333, 0.8333, 0.0689], ["C", 0.1667, 1.0, 0.0689], ["C", 0.3333, 0.3333, 0.0689], ["C", 0.5, 0.6667, 0.0689], ["C", 0.5, 0.1667, 0.0689], ["C", 0.6667, 0.5, 0.0689], ["C", 0.8333, 0.8333, 0.0689], ["C", 0.6667, 1.0, 0.0689], ["C", 0.8333, 0.3333, 0.0689], ["C", 0.0, 0.6667, 0.0689], ["C", 0.0, 0.1667, 0.0689], ["Si", 0.1667, 0.5, 0.1104], ["Si", 0.3333, 0.8333, 0.1104], ["Si", 0.1667, 1.0, 0.1104], ["Si", 0.3333, 0.3333, 0.1104], ["Si", 0.5, 0.6667, 0.1104], ["Si", 0.5, 0.1667, 0.1104], ["Si", 0.6667, 0.5, 0.1104], ["Si", 0.8333, 0.8333, 0.1104], ["Si", 0.6667, 1.0, 0.1104], ["Si", 0.8333, 0.3333, 0.1104], ["Si", 0.0, 0.6667, 0.1104], ["Si", 0.0, 0.1667, 0.1104], ["C", 0.1667, 0.6667, 0.1242], ["C", 0.3333, 0.0, 0.1242], ["C", 0.1667, 0.1667, 0.1242], ["C", 0.3333, 0.5, 0.1242], ["C", 0.5, 0.8333, 0.1242], ["C", 0.5, 0.3333, 0.1242], ["C", 0.6667, 0.6667, 0.1242], ["C", 0.8333, 0.0, 0.1242], ["C", 0.6667, 0.1667, 0.1242], ["C", 0.8333, 0.5, 0.1242], ["C", 0.0, 0.8333, 0.1242], ["C", 0.0, 0.3333, 0.1242], ["Si", 0.1667, 0.6667, 0.1656], ["Si", 0.3333, 0.0, 0.1656], ["Si", 0.1667, 0.1667, 0.1656], ["Si", 0.3333, 0.5, 0.1656], ["Si", 0.5, 0.8333, 0.1656], ["Si", 0.5, 0.3333, 0.1656], ["Si", 0.6667, 0.6667, 0.1656], ["Si", 0.8333, 0.0, 0.1656], ["Si", 0.6667, 0.1667, 0.1656], ["Si", 0.8333, 0.5, 0.1656], ["Si", 0.0, 0.8333, 0.1656], ["Si", 0.0, 0.3333, 0.1656], ["C", 1.0, 0.5, 0.1793], ["C", 0.1667, 0.8333, 0.1793], ["C", 0.0, 0.0, 0.1793], ["C", 0.1667, 0.3333, 0.1793], ["C", 0.3333, 0.6667, 0.1793], ["C", 0.3333, 0.1667, 0.1793], ["C", 0.5, 0.5, 0.1793], ["C", 0.6667, 0.8333, 0.1793], ["C", 0.5, 1.0, 0.1793], ["C", 0.6667, 0.3333, 0.1793], ["C", 0.8333, 0.6667, 0.1793], ["C", 0.8333, 0.1667, 0.1793], ["Si", 1.0, 0.5, 0.2208], ["Si", 0.1667, 0.8333, 0.2208], ["Si", 0.0, 0.0, 0.2208], ["Si", 0.1667, 0.3333, 0.2208], ["Si", 0.3333, 0.6667, 0.2208], ["Si", 0.3333, 0.1667, 0.2208], ["Si", 0.5, 0.5, 0.2208], ["Si", 0.6667, 0.8333, 0.2208], ["Si", 0.5, 1.0, 0.2208], ["Si", 0.6667, 0.3333, 0.2208], ["Si", 0.8333, 0.6667, 0.2208], ["Si", 0.8333, 0.1667, 0.2208], ["C", 0.1667, 0.6667, 0.2346], ["C", 0.3333, 0.0, 0.2346], ["C", 0.1667, 0.1667, 0.2346], ["C", 0.3333, 0.5, 0.2346], ["C", 0.5, 0.8333, 0.2346], ["C", 0.5, 0.3333, 0.2346], ["C", 0.6667, 0.6667, 0.2346], ["C", 0.8333, 0.0, 0.2346], ["C", 0.6667, 0.1667, 0.2346], ["C", 0.8333, 0.5, 0.2346], ["C", 0.0, 0.8333, 0.2346], ["C", 0.0, 0.3333, 0.2346], ["H", 0.1667, 0.6667, 0.2581], ["H", 0.3333, 0.0, 0.2581], ["H", 0.1667, 0.1667, 0.2581], ["H", 0.3333, 0.5, 0.2581], ["H", 0.5, 0.8333, 0.2581], ["H", 0.5, 0.3333, 0.2581], ["H", 0.6667, 0.6667, 0.2581], ["H", 0.8333, 0.0, 0.2581], ["H", 0.6667, 0.1667, 0.2581], ["H", 0.8333, 0.5, 0.2581], ["H", 0.0, 0.8333, 0.2581], ["H", 0.0, 0.3333, 0.2581], ["Sm", 0.9754, 0.2953, 0.9344], ["Sm", 0.0274, 0.4404, 0.7355], ["O", 0.6574, 0.3331, 0.6366], ["O", 0.1052, 0.9593, 0.7092], ["Sm", 0.127, 0.9873, 0.9351], ["O", 0.4901, 0.5021, 0.6373], ["O", 0.2366, 0.5339, 0.772], ["O", 0.8956, 0.0256, 0.7431], ["Sm", 0.5828, 0.1421, 0.9328], ["Sm", 0.2647, 0.4865, 0.6636], ["Sm", 0.7349, 0.7648, 0.7569], ["O", 0.071, 0.1397, 0.803], ["Sm", 0.6121, 0.0501, 0.7932], ["Ga", 0.515, 0.476, 0.7962], ["Ga", 0.7991, 0.2041, 0.8631], ["O", 0.5829, 0.4079, 0.9155], ["O", 0.9842, 0.585, 0.6953], ["O", 0.0369, 0.4869, 0.9044], ["Sm", 0.473, 0.3032, 0.6674], ["O", 0.4964, 0.7976, 0.686], ["O", 0.4168, 0.1619, 0.7138], ["O", 0.6795, 0.8302, 0.9656], ["O", 0.7539, 0.9368, 0.7948], ["O", 0.9883, 0.0022, 0.9651], ["Ga", 0.9769, 0.1352, 0.6558], ["O", 0.3983, 0.8421, 0.8028], ["O", 0.1071, 0.8054, 0.9015], ["O", 0.5821, 0.4937, 0.7586], ["O", 0.6298, 0.5033, 0.8279], ["O", 0.4969, 0.9748, 0.9652], ["O", 0.6638, 0.333, 0.9657], ["O", 0.6297, 0.044, 0.7426], ["Sm", 0.0298, 0.5747, 0.8622], ["O", 0.8357, 0.2604, 0.7108], ["O", 0.8847, 0.701, 0.8572], ["O", 0.2384, 0.5563, 0.7109], ["O", 0.8464, 0.1805, 0.6374], ["O", 0.5131, 0.507, 0.9653], ["O", 0.0064, 0.4936, 0.9639], ["Ga", 0.0467, 0.0938, 0.7134], ["O", 0.85, 0.0015, 0.688], ["Sm", 0.1282, 0.3982, 0.8119], ["Ga", 0.3663, 0.7583, 0.7168], ["Ga", 0.4082, 0.7013, 0.7814], ["O", 0.4458, 0.4829, 0.6908], ["O", 0.3163, 0.3528, 0.8661], ["O", 0.1149, 0.1962, 0.9139], ["Sm", 0.0407, 0.8012, 0.6678], ["O", 0.5091, 0.0133, 0.6363], ["O", 0.0265, 0.506, 0.6364], ["Sm", 0.1674, 0.6718, 0.9344], ["Sm", 0.6136, 0.3798, 0.8682], ["O", 0.0939, 0.2483, 0.6882], ["O", 0.277, 0.8319, 0.7447], ["Ga", 0.6739, 0.4977, 0.9498], ["O", 0.0398, 0.5644, 0.8105], ["O", 0.9237, 0.2781, 0.7805], ["O", 0.8571, 0.4967, 0.7499], ["Ga", 0.058, 0.857, 0.8671], ["Sm", 0.3751, 0.4649, 0.7347], ["Ga", 0.4007, 0.8529, 0.6569], ["Sm", 0.1627, 0.7957, 0.7903], ["O", 0.2024, 0.8716, 0.8409], ["O", 0.6646, 0.0455, 0.8429], ["O", 0.3511, 0.5648, 0.9113], ["O", 0.4653, 0.1476, 0.8614], ["O", 0.5362, 0.6592, 0.8004], ["O", 0.8322, 0.6725, 0.6397], ["Sm", 0.523, 0.7832, 0.9329], ["O", 0.7928, 0.7188, 0.7117], ["O", 0.7665, 0.188, 0.9025], ["O", 0.1598, 0.8381, 0.9645], ["O", 0.1827, 0.2349, 0.7419], ["O", 0.6666, 0.8458, 0.6351], ["O", 0.1429, 0.303, 0.6341], ["Sm", 0.6297, 0.2625, 0.737], ["O", 0.7983, 0.1622, 0.9644], ["O", 0.5513, 0.7269, 0.8662], ["O", 0.0007, 0.9927, 0.6377], ["Ga", 0.7687, 0.0631, 0.7161], ["O", 0.4443, 0.9119, 0.9071], ["Sm", 0.65, 0.7072, 0.6696], ["O", 0.4924, 0.726, 0.7447], ["Ga", 0.1151, 0.2199, 0.8748], ["O", 0.8062, 0.3764, 0.8502], ["O", 0.617, 0.2578, 0.7872], ["O", 0.0879, 0.0407, 0.8632], ["Ga", 0.2138, 0.1712, 0.7756], ["O", 0.3416, 0.6823, 0.6351], ["Ga", 0.9135, 0.0998, 0.7808], ["Sm", 0.8423, 0.3702, 0.6647], ["O", 0.3211, 0.1581, 0.6359], ["O", 0.3302, 0.1643, 0.9609], ["Ga", 0.8269, 0.5701, 0.7149], ["O", 0.683, 0.4073, 0.6964], ["O", 0.8638, 0.726, 0.7914], ["O", 0.2619, 0.0392, 0.7867], ["O", 0.9963, 0.2686, 0.8554], ["Ga", 0.3738, 0.5587, 0.8713], ["Sm", 0.2888, 0.1292, 0.8337], ["Sm", 0.3427, 0.3686, 0.9318], ["O", 0.3392, 0.6715, 0.9647], ["Ga", 0.2812, 0.9723, 0.7179], ["O", 0.3308, 0.3321, 0.8005], ["Sm", 0.8066, 0.4823, 0.799], ["Sm", 0.7344, 0.7681, 0.8322], ["O", 0.2494, 0.5912, 0.8493], ["Sm", 0.4356, 0.8912, 0.8592], ["O", 0.174, 0.342, 0.9645], ["O", 0.1945, 0.8345, 0.6347], ["O", 0.287, 0.8523, 0.6886], ["O", 0.8312, 0.656, 0.9634]]}, "definitions": "The barrier for holes is the channel's valence edge less the insulator's, and that for electrons is the insulator's conduction edge less the channel's. By our own rule, the glass's valence edge passes over one filled level for every 20 anions, which in oxides usually puts it 0.2 to 0.7 eV under the highest, and with nitrogen can put it further. Its conduction edge passes over up to as many empty levels that are spread over fewer than ten atoms.", "run_times": ["r²SCAN and HSE06 on the channel's crystal in our DFT code (8 atoms): 8 s on 16 vCPUs (Intel Xeon).", "melt, quench and vibrations of the glass with PET-MAD, 6 runs (105 atoms): 1,373 to 2,282 s each on 4 vCPUs (AMD EPYC).", "r²SCAN relaxation of the glass in our DFT code, 6 runs (105 atoms): 150 to 548 s each on 16 vCPUs (AMD EPYC, Intel Xeon).", "levels of the glass in our DFT code, once with HSE06 and twice with dielectric-dependent PBE0, 6 runs (105 atoms): 307 to 929 s each on 16 vCPUs (AMD EPYC, Intel Xeon).", "melt and quench of the insulator on the channel with PET-MAD, 10 runs (280 atoms): 977 to 1,417 s each on 16 vCPUs (AMD EPYC, Intel Xeon).", "r²SCAN relaxation of the stack in our DFT code, 10 runs (376 atoms): 235 to 572 s each on 16 vCPUs (AMD EPYC, Intel Xeon)."]}